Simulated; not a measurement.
{"material": "amorphous Si₈₄B₁₆ oxynitride with 83% N", "family": "silicate glasses and oxynitrides", "design": {"base": "Si", "second": "B", "second_percent": 16, "third": null, "third_percent": 0, "fourth": null, "fourth_percent": 0, "nitrogen": 83}, "nominal_atomic_percent": {"B": 6.79, "N": 47.78, "O": 9.79, "Si": 35.64}, "method": "One cell of this glass, which learned potentials quenched from the melt and DFT then relaxed. One cell's values scatter about the glass's. Springs kept the hot anions from pairing. So fast a quench leaves more disorder than a real glass has, and the composition may really crystallise or unmix. VASP then calculated the cells in r²SCAN+rVV10 at one k-point, without spin. A cell counts as relaxed if no force is over 0.15 eV/Å. A learned potential proposes how the ions follow a strain or a field, and directions in which it slides are pinned. That can leave one cell's modulus a fifth too high. The moduli are Voigt's averages, an upper bound. Neighbours are counted within 1.32 times the cation's usual distance to its three nearest anions, and their means are over the cations. The mean bond length averages each kind of bond's median. The formation energy is from the elements' crystals and molecules, whose runs had their own cutoff and k-meshes, with no correction. The electrons' responses are plain r²SCAN's. The spectrum is of independent electrons on a finer mesh, with the empty bands raised by HSE06's shift. Tauc's line is fitted where α is 30,000 to 200,000 per cm, and no gap is given where it ends well below the cells' lowest transitions. The index is at 633 nm, from ε∞ in a finite field, with that spectrum's dispersion.", "check_against_measurements": {"summary": "Against measurements on dense films and bulk glasses of oxides and oxynitrides, this method's mean error, and its root-mean-square error in a change, were: density 1% low and 5% (45 cases); Young's modulus 18% low and 21% (29 cases); index 1% high and 3% (34 cases); dielectric constant κ 3% low and 37% (76 cases); Tauc gap 13% low and 23% (31 cases, and 1 with no value). Over amorphous materials of all sorts, they were 1% high and 2% for 50 bond lengths, and 1% high and 13% for 53 coordination numbers. No formation energy or thermal conductivity was compared.", "properties": {"density": {"bar": "met", "least_change_taken_as_resolved": "12%"}, "Young's modulus": {"bar": "missed, with an error in a change of 21% (23% among films), against a bar of 11% and 64% for predicting no change", "least_change_taken_as_resolved": "26%"}, "refractive index": {"bar": "missed, with an error in a change of 4.1% among films, against a bar of 3.5% and 19% for predicting no change", "least_change_taken_as_resolved": "7%"}, "dielectric constant κ": {"bar": "missed, with an error in a change of 37% (45% among films), against a bar of 15% and 90% for predicting no change", "least_change_taken_as_resolved": "45%"}, "Tauc gap": {"bar": "missed, with an error in a change of 23%, against a bar of 9% and 39% for predicting no change", "least_change_taken_as_resolved": "26%"}, "mean bond length": {"bar": "missed, with an error in a change of 2.7% among films, against a bar of 2% and 22% for predicting no change", "least_change_taken_as_resolved": "4%"}, "mean coordination number": {"bar": "missed, with an error in a change of 13% (15% among films), against a bar of 10% and 69% for predicting no change", "least_change_taken_as_resolved": "17%"}}}, "caution": "Some of these results are doubtful; see the notes after them.", "atoms_in_the_cell": {"B": 6, "N": 46, "O": 10, "Si": 35}, "density_g_per_cm3": 2.766, "youngs_modulus_gpa": 197.676, "mean_coordination": 3.829, "mean_bond_length_angstrom": 1.694, "formation_energy_ev_per_atom": -1.297, "static_dielectric_constant": 7.387, "refractive_index": 1.92, "tauc_gap_ev": 4.662, "bulk_modulus_gpa": 124.646, "shear_modulus_gpa": 79.987, "electronic_dielectric_constant": 3.584, "hse06_gap_between_levels_at_gamma_ev": 2.994, "failures": [], "structure_from_the_learned_potential": {"cubic_cell_side_angstrom": 10.387, "positions_angstrom": {"B": [[2.797, 7.529, 0.444], [3.691, 7.035, 6.2], [1.575, 0.695, 5.871], [5.716, 1.417, 4.686], [9.868, 7.308, 2.875], [7.489, 3.021, 3.918]], "N": [[2.607, 3.165, 0.06], [4.335, 3.2, 7.112], [0.53, 10.091, 2.666], [0.941, 9.8, 5.414], [1.894, 6.343, 0.637], [1.459, 5.005, 3.12], [8.947, 0.74, 1.722], [7.534, 5.183, 0.566], [4.799, 4.894, 9.441], [3.448, 8.577, 1.183], [2.424, 6.349, 5.569], [2.237, 3.576, 5.378], [5.333, 6.781, 0.769], [3.075, 9.399, 3.861], [0.663, 6.902, 8.671], [5.036, 2.249, 9.717], [6.769, 8.847, 7.362], [5.681, 8.823, 2.409], [0.911, 1.567, 0.884], [8.596, 2.94, 6.759], [0.449, 1.537, 6.276], [8.352, 0.1, 5.896], [8.867, 4.844, 8.635], [4.068, 1.269, 1.586], [5.587, 9.797, 9.953], [5.542, 0.068, 5.138], [2.515, 5.061, 8.058], [8.762, 8.337, 2.614], [0.228, 4.642, 6.831], [10.019, 9.274, 10.309], [2.989, 0.865, 5.929], [0.123, 2.152, 8.854], [7.919, 3.832, 3.038], [2.545, 2.57, 2.851], [0.849, 7.592, 3.446], [10.214, 9.831, 7.922], [4.653, 2.348, 4.362], [4.728, 4.123, 1.805], [7.005, 2.087, 4.807], [6.444, 1.155, 7.572], [3.794, 6.717, 3.176], [6.69, 6.273, 2.962], [4.006, 8.368, 6.212], [9.576, 6.039, 2.262], [9.009, 7.393, 7.659], [0.037, 4.283, 0.442]], "O": [[3.138, 7.512, 9.463], [7.124, 8.258, 4.734], [4.581, 6.067, 6.823], [0.123, 2.516, 3.475], [6.627, 6.8, 8.905], [6.56, 3.746, 8.121], [6.526, 1.255, 1.282], [8.276, 2.777, 10.337], [8.099, 0.437, 9.502], [7.373, 5.743, 6.62]], "Si": [[4.235, 2.675, 2.766], [6.155, 5.815, 10.072], [5.529, 2.489, 8.122], [7.822, 4.351, 7.388], [1.344, 9.223, 3.858], [4.252, 3.665, 0.092], [7.347, 7.182, 7.523], [3.548, 2.508, 5.725], [9.999, 10.363, 6.301], [9.601, 9.507, 1.658], [6.894, 9.491, 5.737], [7.061, 7.972, 3.113], [7.937, 1.371, 0.578], [0.697, 5.435, 1.591], [5.052, 5.887, 2.277], [7.666, 1.606, 6.313], [0.05, 1.31, 2.363], [6.624, 10.089, 8.548], [5.21, 0.95, 0.392], [2.514, 1.919, 1.3], [2.097, 6.269, 9.238], [0.915, 2.936, 10.186], [10.262, 2.867, 7.193], [3.982, 8.433, 2.828], [2.164, 6.396, 3.858], [9.967, 0.415, 9.277], [10.066, 8.317, 8.742], [3.875, 9.779, 5.391], [4.193, 4.843, 7.815], [8.783, 4.305, 10.215], [7.943, 5.324, 2.265], [9.933, 5.915, 7.86], [1.86, 4.965, 6.411], [5.144, 8.493, 0.731], [1.492, 3.444, 3.788]]}}, "structure_relaxed_by_dft": {"cubic_cell_side_angstrom": 10.36, "positions_angstrom": {"B": [[2.792, 7.514, 0.453], [3.695, 7.024, 6.188], [1.573, 0.687, 5.875], [5.703, 1.407, 4.657], [9.846, 7.282, 2.875], [7.483, 3.012, 3.885]], "N": [[2.597, 3.14, 0.051], [4.32, 3.181, 7.094], [0.526, 10.068, 2.667], [0.938, 9.763, 5.408], [1.895, 6.323, 0.641], [1.462, 4.993, 3.117], [8.912, 0.729, 1.72], [7.517, 5.19, 0.564], [4.783, 4.883, 9.418], [3.435, 8.564, 1.187], [2.423, 6.344, 5.559], [2.228, 3.562, 5.363], [5.314, 6.757, 0.768], [3.072, 9.382, 3.865], [0.668, 6.887, 8.65], [5.024, 2.237, 9.694], [6.751, 8.826, 7.343], [5.671, 8.796, 2.404], [0.878, 1.561, 0.871], [8.57, 2.941, 6.718], [0.449, 1.536, 6.255], [8.329, 0.091, 5.862], [8.843, 4.83, 8.602], [4.037, 1.255, 1.579], [5.579, 9.763, 9.932], [5.526, 0.067, 5.127], [2.511, 5.047, 8.034], [8.736, 8.305, 2.604], [0.225, 4.643, 6.794], [9.986, 9.243, 10.284], [2.986, 0.856, 5.941], [0.111, 2.157, 8.825], [7.93, 3.786, 2.973], [2.517, 2.552, 2.843], [0.856, 7.573, 3.433], [10.189, 9.822, 7.914], [4.634, 2.332, 4.349], [4.708, 4.104, 1.801], [6.99, 2.077, 4.767], [6.436, 1.148, 7.548], [3.786, 6.701, 3.169], [6.669, 6.248, 2.966], [4.025, 8.349, 6.214], [9.55, 6.012, 2.277], [8.992, 7.384, 7.631], [0.038, 4.285, 0.432]], "O": [[3.15, 7.49, 9.439], [7.107, 8.217, 4.732], [4.584, 6.037, 6.793], [0.103, 2.516, 3.468], [6.622, 6.784, 8.876], [6.533, 3.747, 8.086], [6.489, 1.265, 1.303], [8.237, 2.779, 10.313], [8.068, 0.434, 9.5], [7.368, 5.738, 6.578]], "Si": [[4.209, 2.662, 2.758], [6.143, 5.805, 10.043], [5.518, 2.476, 8.099], [7.798, 4.346, 7.353], [1.345, 9.2, 3.855], [4.239, 3.655, 0.094], [7.33, 7.172, 7.49], [3.533, 2.492, 5.716], [9.97, 10.335, 6.29], [9.576, 9.475, 1.652], [6.868, 9.46, 5.721], [7.042, 7.943, 3.109], [7.899, 1.382, 0.597], [0.695, 5.423, 1.591], [5.044, 5.864, 2.279], [7.646, 1.601, 6.279], [0.029, 1.306, 2.367], [6.613, 10.063, 8.527], [5.188, 0.938, 0.397], [2.485, 1.895, 1.292], [2.101, 6.252, 9.214], [0.908, 2.937, 10.148], [10.232, 2.869, 7.164], [3.975, 8.422, 2.829], [2.168, 6.388, 3.848], [9.954, 0.432, 9.277], [10.049, 8.305, 8.715], [3.868, 9.757, 5.396], [4.19, 4.823, 7.792], [8.756, 4.303, 10.184], [7.922, 5.306, 2.263], [9.908, 5.906, 7.83], [1.857, 4.957, 6.388], [5.125, 8.465, 0.728], [1.476, 3.435, 3.782]]}}, "notes_on_the_results": {"known_limit": "Over the 6 cells of amorphous Si₈₄B₁₆ oxynitride with 83% N, 3 of the 40 B atoms have only two neighbours. The learned potential's fast quench often leaves such atoms, so boron's coordination here, and the properties that depend on it, needn't be a real glass's."}, "run_times": ["melt and quench on the learned potential PET-MAD-S 1.6 (with VASP's single points, to correct its pressure), 6 runs (97 to 101 atoms): 5,045 to 7,434 s each on 4 vCPUs (AMD EPYC, Intel Xeon).", "r²SCAN+rVV10 relaxation in VASP, 6 runs (97 to 101 atoms): 159 to 743 s each on 16 vCPUs (AMD EPYC, Intel Xeon).", "r²SCAN response to a field in VASP, 4 runs (97 to 101 atoms): 464 to 848 s each on 16 vCPUs (AMD EPYC, Intel Xeon).", "r²SCAN+rVV10 force constants in VASP, 4 runs (97 to 101 atoms): 328 to 3,524 s each on 16 vCPUs (AMD EPYC, Intel Xeon).", "r²SCAN+rVV10 elastic constants in VASP, 6 runs (97 to 101 atoms): 611 to 1,071 s each on 16 vCPUs (AMD EPYC).", "HSE06 levels in VASP, 4 runs (97 to 101 atoms): 94 to 154 s each on 16 vCPUs (AMD EPYC).", "r²SCAN optical spectrum in VASP, 4 runs (97 to 101 atoms): 221 to 496 s each on 16 vCPUs (AMD EPYC, Intel Xeon)."]}